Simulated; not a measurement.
{"fragment": "O3", "formula": "O3", "covered_by": "(MeCp)*, 3 in the cell, or 1.7 a nm²", "abbreviations": {"MeCp": "methylcyclopentadienyl, C6H7"}, "face": "Rh(211)", "about": "Part of a network of reactions for the thermal atomic layer deposition of Rh on itself. The slab was cut from the crystal at rev-vdW-DF2's lattice (a = 3.811 Å), and is 8.4 Å thick, with its lowest 50% of atoms held. It has (111) terraces three atoms wide, between (100) steps. In rev-vdW-DF2's tests of this slab with Cl, CO and an adatom, a finer k-mesh than the energies' moved an energy of adsorption by up to 0.02 eV (1.3%), a wider cell (where the site was the same) by 0.006 eV (0.4%), and more held layers by 0.03 eV (1.7%), where the percentages are of those energies' mean size. The clean slab has no moment in rev-vdW-DF2, but r²SCAN+rVV10 has a magnetic state that is 2 meV an atom lower, which isn't used.", "method": "Plane-wave PAW DFT in our DFT code. rev-vdW-DF2 made the structures and vibrations, from starts that learned potentials proposed, and r²SCAN+rVV10, optB88-vdW and RPBE are single points on those structures. optB88-vdW is close kin to rev-vdW-DF2, so their agreement shows little. RPBE has no dispersion, so it binds large fragments too weakly, to the slab and to each other. A star marks what is adsorbed. Energies are electronic, with no zero-point energy unless they say so. PET-MAD ran with D3 dispersion. The slab is Rh120, with its lowest 60 atoms held, in a cell of 1.78 nm² by 25 Å, with a dipole correction. Its k-mesh is 2×2 shifted for structures and 2×2 shifted for energies, which are extrapolated from a Gaussian smearing of 0.2 eV. Each energy had a search for lower electronic states. rev-vdW-DF2's also tested for a magnet, and the other methods have spin only where it found one. In a bond or a structure the slab's atoms are marked (s) and the layer's (l), and z is from the slab's highest atom under the layer alone. Atoms count as bonded within 1.22 times the sum of their covalent radii plus 0.1 Å, and hollows of different stacking aren't told apart. Wavenumbers are with the slab held still, so by the reduced mass the stretch of a bond to one of its atoms is too low, by up to about half where that atom is much the lighter. The layer is held still too, so the stretch of a heavy atom's bond to one of its light atoms can be several times too low. The layer's copies are spectators, and whatever the equation names is added to them. Every structure has that same count, which stay whole on the slab but are arranged anew, and its energy is taken against the layer alone, as its own search arranged it, which needn't be the lowest way. What is added can squeeze the spectators into the rest of a small cell, which can cost more than on a wide face at this coverage. Only a metal atom that is added, bare or in a complex, may bond to spectators, and not if one of its ligands is their like. Any other bond to one counts as another species, and so as another step. Whether such a layer would form, or last at a process's temperature, isn't tested here.", "the_layer_alone_in_rev-vdW-DF2": {"copies_by_their_bonds": {"C to 1 Rh (×5)": 3}}, "known_errors": ["Against 9 binding energies of H, O and small molecules on Ru, Rh and Ir, derived from measurements, the mean absolute error was 0.33 eV (29% of the mean size) in rev-vdW-DF2, 0.49 (43%) in r²SCAN+rVV10, 0.33 (29%) in optB88-vdW and 0.29 (25%) in RPBE. In rev-vdW-DF2, all of them were too strong. RPBE's error is mostly that of NH₃ and two alkanes, which it binds too weakly or not at all. In rev-vdW-DF2, 7 differences between them of over 0.2 eV (0.61 on average) were 25% off, and 100% had the right sign. So rev-vdW-DF2 missed our pass mark (0.2 eV and 25%, with differences under 50% off and 85% right in sign). Trends between faces are barely tested. No measured case had a halogen, a precursor or a large ligand, or was on Mo or a compound.", "That check is of clean faces. Among spectators only two values were checked, water's binding among O on Ru and CO's barrier to burning among O on Rh (with 0.44 of a layer, against the measured 0.5), and the mean absolute error was 0.18 eV (20% of the mean size) in rev-vdW-DF2, 0.33 (37%) in r²SCAN+rVV10, 0.18 (21%) in optB88-vdW and 0.27 (30%) in RPBE. These are too few for a pass.", "A lower arrangement may exist. A fragment that is no step's reactant has seldom had such a start.", "Of 161 random states and tops on covered faces, a search twice as long from another seed found one lower by over 0.1 eV for 29 (18%), by 1.12 eV at most, and only a higher one for 25. It found one for 1 of the 2 that had none.", "In 14 random cases with no spin in the narrower cells, VASP's r²SCAN+rVV10 gave the saddles' heights over their two ends within 0.008 eV of this program's on average (1.0% of their mean size), and 0.04 eV at worst."], "search": "The learned potential PET-MAD relaxed 56 starts, and then 32 changes to the lowest. The starts brought the free molecule down onto the layer or into a hole in it, or took its poses from the clean face, so a lower form may lie behind a barrier. Some were set aside, as it broke up (35 starts). Another learned potential relaxed the lowest again. DFT relaxed 4 of the proposed structures.", "reaction": "O3(g) → O3*", "its_energy_eV": {"covered": {"rev-vdW-DF2": -3.32, "r²SCAN+rVV10": -3.64, "optB88-vdW": -3.43, "RPBE": -2.63, "range": "1.01 eV, 31% of their mean size (0.32 eV without RPBE)", "signs": "agree"}}, "entrance": "PET-MAD pressed the molecule through the layer onto the slab and lifted it off in several ways, and DFT relaxed only the highest point of the lowest one or two, with the height of its centre held and springs that keep its bonds from stretching far, which can raise it. A point whose layer then moved by over 0.8 Å is passed over, so the easiest way in may be lower. It lay 5.8 Å from the slab, and at -0.50 eV against the free molecule in rev-vdW-DF2. So no clear barrier over the gas was seen, but the potential may hide one further in.", "in_rev-vdW-DF2": {"bonded": "O to 1 Rh (×2)", "bonds_to_the_slab_Å": {"O1–Rh(s)": [1.94], "O3–Rh(s)": [1.94]}, "own_bonds_Å": {"O1–O2": 1.42, "O2–O3": 1.42}, "bader_charge_e": -0.83, "bader_charges_e": {"O1": -0.41, "O2": -0.02, "O3": -0.4}, "work_function_eV": {"the_layer_alone": 4.05, "with_it": 4.31}, "wavenumbers_cm-1": "40i 66 119 138 268 379 455 538 753", "to_the_nearest_spectators_Å": ["O2–H(l) 2.41", "O1–H(l) 2.91", "O1–H(l) 4.24"], "structure_Å": "O1 0.00 0.00 1.86; O2 0.35 1.29 2.35; O3 -0.50 2.33 1.87; Rh(s) -0.45 -0.26 -0.01; Rh(s) -1.00 2.41 -0.01; H(l) 2.61 1.88 1.76; H(l) 0.96 -2.67 2.53; H(l) 3.66 -2.13 1.70"}, "notes": ["So that value says nothing of the layer's effect, and isn't given."], "doubts": ["Some of these results are doubtful; see the notes after them."], "notes_on_the_results": {"doubts": ["In rev-vdW-DF2 2 of 4 starts of O3* didn't stay as they were. The lowest of those became O2* + O*, 1.98 eV below the given state, which may be short-lived.", "On PET-MAD 35 of 56 starts of O3* broke up, so it may split where it reaches the slab, as most of those starts put it in a ready hole in the layer. Its state is only the lowest that stayed whole."]}, "run_times": ["a search for a fragment's layers with the learned potential PET-MAD (250 atoms): 10,582 s on 16 vCPUs (AMD EPYC).", "anneals by molecular dynamics, and relaxations with a learned potential, and not DFT (159 atoms): 96 s on one shared H100.", "relaxations with a learned potential, and not DFT, 2 runs (159 to 162 atoms): 2 to 4 s each on one shared H100.", "rev-vdW-DF2 relaxation of a slab in our DFT code, 9 runs (159 to 162 atoms): 344 to 1,196 s each on 16 vCPUs (AMD EPYC, Intel Xeon).", "rev-vdW-DF2 single point on a slab in our DFT code, with a search for lower electronic states, 7 runs (159 to 162 atoms): 89 to 1,374 s each on 16 vCPUs (AMD EPYC, Intel Xeon).", "a search for a fragment's poses with the learned potential PET-MAD (123 atoms): 1,705 s on 16 vCPUs (Intel Xeon).", "a search for a fragment's poses among spectators with the learned potential PET-MAD (162 atoms): 1,519 s on 16 vCPUs (Intel Xeon).", "r²SCAN+rVV10 single point on a slab in our DFT code, with a search for lower electronic states, 4 runs (159 to 162 atoms): 297 to 1,118 s each on 16 vCPUs (AMD EPYC, Intel Xeon).", "optB88-vdW single point on a slab in our DFT code, with a search for lower electronic states, 4 runs (159 to 162 atoms): 89 to 962 s each on 16 vCPUs (AMD EPYC, Intel Xeon).", "RPBE single point on a slab in our DFT code, with a search for lower electronic states, 4 runs (159 to 162 atoms): 70 to 1,295 s each on 16 vCPUs (AMD EPYC, Intel Xeon).", "rev-vdW-DF2 force constants of an adsorbate by finite differences in our DFT code (162 atoms): 1,432 s on 16 vCPUs (Intel Xeon).", "rev-vdW-DF2 relaxation with a molecule's height held in our DFT code, with the learned potential PET-MAD choosing the steps, 2 runs (162 atoms): 262 to 1,474 s each on 16 vCPUs (AMD EPYC, Intel Xeon)."]}